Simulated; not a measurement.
{"formula": "SrCrF6", "space_group": "C2/m", "property": "surface energy and band edges", "of": {"face": "(1 1 -1)", "termination": "2 F, with SrCrF2 at 1.26 Å beneath it as cut"}, "method": {"name": "r²SCAN+U (U = 1 eV on Cr) on a slab, with HSE06 for the band edges that are marked so", "program": "dft", "known_error": "Magnets with a gap are untested, and on ten faces of other crystals ionisation energies were on average 0.8 eV too low in r²SCAN and 0.4 eV off in HSE06, and up to 1.7 and 1.1 too low. No slab in those tests had a U."}, "notes": ["The slab was started in the crystal's magnetic order, and no other was tried at the face.", "The band edges are the crystal's own, and leave out the face's states in the gap.", "The moments are sizes, for each element's outermost atoms, however deep those lie. Each is within a sphere whose radius is about 0.4 of its atom's shortest bond, so a change in that bond at the face changes the value by that alone.", "The cut breaks 14.2 Sr–F (2.62 to 2.68 Å) bonds per nm², for the two new faces together.", "The slab is bare and stoichiometric. A learned potential (PET-OMat) chose its cut and starting positions, from which r²SCAN+U relaxed it, with its middle held. A reconstruction may have been missed.", "The remaining notes are on the crystal's structure and ground state.", "In our tests on five chlorides and bromides, the gap in r²SCAN with a U was up to 1.5 eV too narrow. We have tested no fluoride, whose gap may be several eV too narrow.", "r²SCAN+U can choose the wrong magnetic order, or give one to a crystal that really has none.", "With a U, an order of the d orbitals can distort a crystal far more than it really does."], "caution": "Some of these results are doubtful; see the notes after them.", "values": {"surface_energy_J_per_m2": 0.23, "ionisation_energy_eV": 8.4, "electron_affinity_eV": 7.41, "ionisation_energy_hse06_eV": 9.87, "electron_affinity_hse06_eV": 6.88, "gap_at_face_eV": 0.84, "filled_surface_states_above_valence_top_eV": 0.15, "tensile_surface_stress_averaged_over_directions_N_per_m": 1.3, "outer_atoms_move_out_from_slab_middle_A": {"F": 0.05}, "moment_within_spheres_of_topmost_atoms_μB": {"Cr": 1.6}, "their_moment_within_spheres_in_the_crystal_μB": {"Cr": 1.62}}, "structure": {"cell": {"a": 6.209, "b": 7.19, "c": 4.6, "beta": 103.1}, "sites": [["Sr", "2a", 0, 0, 0], ["Cr", "2d", 0, 0.5, 0.5], ["F", "4i", 0.219, 0, 0.5764], ["F", "8j", 0.1013, 0.3251, 0.7798]], "relaxed_in": "r²SCAN+U (U = 1 eV on Cr)", "starting_structure": "a measured one from the Crystallography Open Database", "slab": {"atoms": 40, "thickness_A": 17.7, "surface_cell": {"a": 4.75, "b": 6.1, "gamma": 77.0}}}, "ground_state": {"method": "r²SCAN+U", "program": "dft", "energy_above_hull_meV_per_atom": 0, "magnetic_order": "ferromagnetic", "kind_of_order_is_decided_in_this_method": false}, "notes_on_the_results": {"notes": ["In HSE06 the crystal and the slab may have their open shells in different states, so its band edges are less sure.", "In the slab's middle, the orbitals that have a U started from the crystal's own filling. Near its faces they went on from a thinner slab's, which had started from that too. The free atoms were slightly shaken. Some or all of the outer Cr ions ended in another filling than the crystal's. The outer ions' other fillings weren't searched, and one may lie lower.", "The remaining notes are on the crystal's structure and ground state.", "The crystal's relaxation began in space group R-3m with 8 atoms in the primitive cell, and didn't keep that symmetry.", "The magnetic order is undecided, since the lowest states are too close to rank with confidence.", "The gap depends on the order: in r²SCAN+U and on the same k-points, another state, with opposed spins and no net moment, has a gap that is 0.14 eV wider."]}, "run_times": {"this_property": ["The learned potential PET-OMat, first guess at the structure, which DFT may not use (8 atoms): 8 s on 4 vCPUs (AMD EPYC).", "The learned potential PET-OMat, screening and relaxations of candidate slabs, 3 runs (at most 96 atoms): from 79 s (1 face) to 6.7 min (15 faces) on 16 vCPUs, summing to 9.3 min.", "r²SCAN+U relaxation in a fixed cell, 9 runs (spin-polarised): from 44 s (8 atoms, 350 k-points, 7 steps) to 4.4 min (32 atoms, 20 k-points, cell with vacuum, 8 steps) on 16 vCPUs, summing to 21 min.", "r²SCAN+U single point, 3 runs (8 atoms, spin-polarised): from 17 s (336 k-points) to 22 s (300 k-points) on 4 vCPUs (AMD EPYC), summing to 59 s.", "r²SCAN+U single point, 9 runs (spin-polarised, cell with vacuum): from 18 s (24 atoms, 12 k-points) to 2.1 min (48 atoms, 28 k-points) on 16 vCPUs (AMD EPYC), summing to 9.0 min.", "r²SCAN+U single point with band energies, 3 runs (bands at 29 k-points, spin-polarised, cell with vacuum): from 2.4 min (40 atoms, 30 k-points) to 4.7 min (48 atoms, 28 k-points) on 16 vCPUs (AMD EPYC), summing to 11 min.", "r²SCAN+U single point with band energies, 2 runs (8 atoms, bands at 1 k-point, spin-polarised): 9 s (75 k-points) and 12 s (192 k-points) on 4 vCPUs (AMD EPYC).", "HSE06 single point with band energies (8 atoms, 75 k-points, bands at 3 k-points, spin-polarised): 25 s on 16 vCPUs (AMD EPYC).", "HSE06 single point, with its SCF unconverged (24 atoms, 12 k-points, spin-polarised, cell with vacuum): 2.7 min on 16 vCPUs (AMD EPYC).", "HSE06 single point, 3 runs (12 k-points, spin-polarised, cell with vacuum): from 46 min (32 atoms) to 99 min (24 atoms) on 16 vCPUs, summing to 3.5 h.", "Together these used 70 vCPU-hours.", "These runs were for 3 cuts of its faces together."]}}